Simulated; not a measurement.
{"formula": "LaZrNi10", "space_group": "Pmmm", "property": "electric field gradients and quadrupole couplings", "method": {"name": "r²SCAN", "program": "our DFT code", "known_error": "In our tests on 74 crystals, none a known magnet or with a U, 83 quadrupole couplings lay typically 10% from the measured ones, but small ones can be far off, and in four salts with nearly degenerate d orbitals Fe's Mössbauer splittings were mostly 1.6 to 3 times too large."}, "notes": ["The gradients are for atoms at rest. Vzz is the tensor's principal value of largest size. A coupling is the size of eQVzz/h, for the isotope's tabulated quadrupole moment Q (Stone, IAEA, INDC(NDS)-0833, 2021). A site's number counts its element's sites in the structure's order.", "The gradients are those of the magnetic state, whose order, uneven filling of the orbitals or slight distortion can give a site a gradient or an asymmetry that the structure's symmetry forbids. Where it makes a site's atoms differ, the largest is given. An NQR line leaves out the hyperfine field of that order, which would split it.", "The remaining notes are on the crystal's structure and ground state.", "r²SCAN can give a metal moments that are too large, or that the real one lacks, and can choose the wrong order."], "caution": "Some of these results are doubtful; see the notes after them.", "structure": {"cell": {"a": 3.927, "b": 4.816, "c": 8.4}, "sites": [["La", "1a", 0, 0, 0], ["Zr", "1g", 0, 0.5, 0.5], ["Ni", "1d", 0.5, 0, 0.5], ["Ni", "1f", 0.5, 0.5, 0], ["Ni", "2q", 0, 0, 0.3429], ["Ni", "2r", 0, 0.5, 0.1809], ["Ni", "4v", 0.5, 0.2569, 0.2623]], "relaxed_in": "r²SCAN", "starting_structure": "a calculated one from the Alexandria database"}, "values": {"sites": {"La": {"Vzz_1e21_V_per_m2": 7.37, "asymmetry": 0.34, "Vzz_axis": "along a", "isotope": "139La", "quadrupole_coupling_size_MHz": 36.7, "highest_NQR_line_MHz": 7.78}, "Zr": {"Vzz_1e21_V_per_m2": 9.31, "asymmetry": 0.14, "isotope": "91Zr", "quadrupole_coupling_size_MHz": 39.6, "highest_NQR_line_MHz": 11.8}, "Ni1": {"Vzz_1e21_V_per_m2": 1.3, "asymmetry": 1.0, "isotope": "61Ni", "quadrupole_coupling_size_MHz": 5.11, "highest_NQR_line_MHz": 2.95}, "Ni2": {"Vzz_1e21_V_per_m2": -3.46, "asymmetry": 0.43, "isotope": "61Ni", "quadrupole_coupling_size_MHz": 13.6, "highest_NQR_line_MHz": 6.98}, "Ni3": {"Vzz_1e21_V_per_m2": 0.59, "asymmetry": 0.54, "isotope": "61Ni", "quadrupole_coupling_size_MHz": 2.31, "highest_NQR_line_MHz": 1.21}, "Ni4": {"Vzz_1e21_V_per_m2": 0.89, "asymmetry": 0.25, "isotope": "61Ni", "quadrupole_coupling_size_MHz": 3.5, "highest_NQR_line_MHz": 1.77}, "Ni5": {"Vzz_1e21_V_per_m2": -1.85, "asymmetry": 0.7, "isotope": "61Ni", "quadrupole_coupling_size_MHz": 7.24, "highest_NQR_line_MHz": 3.91}}}, "ground_state": {"method": "r²SCAN", "program": "our DFT code", "energy_above_hull_meV_per_atom": 20, "magnetic_order": "ferromagnetic"}, "notes_on_the_results": {"notes": ["The gradient at Ni1, Ni2, Ni3, Ni4 and Ni5 is less sure than the known error says. In our repeats of gradients over 0.3 × 10²¹ V/m² that passed our other checks, our DFT code's and VASP's sizes differed by over a quarter at 17 of 48 sites of Ni and 12 of 44 of Ir, against 4% of all others.", "At Zr, Ni1, Ni2, Ni3, Ni4 and Ni5, a coarser mesh of k-points may change the gradient by up to a quarter, or by 0.04 × 10²¹ V/m² where it is small.", "Where the asymmetry is near 1, Vzz's sign and axis say little."]}, "run_times": {"this_property": ["Our DFT code, r²SCAN single point with electric field gradients, 2 runs (12 atoms, spin-polarised): 63 s (550 k-points) and 91 s (1,120 k-points) on 16 vCPUs (AMD EPYC)."]}}